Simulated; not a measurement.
{"formula": "Cu2AlSeS2", "space_group": "Cc", "property": "band gap", "method": {"name": "HSE06, without phonons or spin–orbit coupling", "program": "dft", "known_error": "In our tests HSE06 closed several narrow gaps, of up to 0.3 eV, and an optical one of 0.75 eV. A zero can also be false where the real crystal has a lower symmetry."}, "notes": ["The calculation keeps the crystal's symmetry, so it could miss a gap that needs orbitals or charges to order, or atoms to pair."], "values": {"band_gap_eV": 0.0}, "structure": {"cell": {"a": 6.574, "b": 11.322, "c": 6.531, "beta": 109.45}, "sites": [["Cu", "4a", 0, 0.0823, 0], ["Cu", "4a", 0.0384, 0.2405, 0.504], ["Al", "4a", 0.0403, 0.4087, 0.025], ["Se", "4a", 0.3984, 0.0852, 0.1345], ["S", "4a", 0.4035, 0.2519, 0.6369], ["S", "4a", 0.4025, 0.4157, 0.1349]], "relaxed_in": "r²SCAN", "starting_structure": "a calculated one from the Open Quantum Materials Database"}, "ground_state": {"method": "r²SCAN", "program": "dft", "energy_above_hull_meV_per_atom": 34, "band_gap_eV": 0.0, "magnetic_order": "none"}, "run_times": {"this_property": ["HSE06 single point with band energies (12 atoms, 4×4×4 k-mesh, bands at 5 k-points): 43 s on 16 vCPUs (AMD EPYC).", "HSE06 single point (12 atoms, 4×4×4 k-mesh): 33 s on 16 vCPUs (AMD EPYC).", "Together these used 20 vCPU-minutes."]}}